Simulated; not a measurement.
{"formula": "Sr5Nb4O15", "space_group": "P-3c1", "property": "large polarons", "method": {"name": "r²SCAN, by Fröhlich's model and Feynman's solution of it, from the band masses, the Born charges and the vibrations at Γ", "program": "dft", "known_error": "In our tests on six simple semiconductors and halides, the electrons' coupling lay within 20% of the value that follows from measurements in five (listed by Devreese, arXiv:cond-mat/0004497) and was half of it in CuCl (whose measured phonon we took from memory), and holes, edges of d or f bands and compounds of Pb, Bi or Po weren't tested."}, "notes": ["Masses are in electron masses, at the polar phonons' energy from each band edge, and α is the Fröhlich coupling. The model leaves out short-range forces, which can trap a carrier whatever its α.", "The remaining notes are on the crystal's structure and ground state.", "In a wide-gap oxide of Ti, V, Nb, Ta, Mo or W, the gap in r²SCAN is typically 0 to 15% below the measured edge of absorption, by our tests."], "values": {"electron_frohlich_coupling": 4.33, "electron_polaron_binding_meV": 292, "electron_polaron_mass_m_e": null, "hole_frohlich_coupling": null, "hole_polaron_binding_meV": null, "hole_polaron_mass_m_e": null, "mean_longitudinal_polar_phonon_meV": 64}, "structure": {"cell": {"a": 5.672, "c": 22.955}, "sites": [["Sr", "2a", 0, 0, 0.25], ["Sr", "4d", "1/3", "2/3", 0.0297], ["Sr", "4d", "1/3", "2/3", 0.3583], ["Nb", "4c", 0, 0, 0.0906], ["Nb", "4d", "1/3", "2/3", 0.1972], ["O", "6f", 0.4568, 0, 0.25], ["O", "12g", 0.1024, 0.3321, 0.4444], ["O", "12g", 0.1198, 0.3322, 0.6539]], "relaxed_in": "r²SCAN", "starting_structure": "a measured one from the Crystallography Open Database"}, "ground_state": {"method": "r²SCAN", "program": "dft", "energy_above_hull_meV_per_atom": 0, "magnetic_order": "none"}, "notes_on_the_results": {"notes": ["ε∞ is 4.49 and ε₀ is 64.5, and 1/ε∞ − 1/ε₀, as a mean over directions, is 0.206. The longitudinal polar modes that screen most lie between 29 and 99 meV. One mean stands for them only roughly.", "Electrons, at Γ: the conductivity mass is 1.4, and α uses ⟨√m⟩² = 1.9, over 2 bands. Summed over the polar modes, α is 4.33, and with a mean phonon of 63 meV the length √(ħ/2mω) is 5.6 Å. The polaron is bound by 292 meV, and its mass is 8.3. With the band's anisotropy, the coupling is taken to add to the polaron's mass as α = 5.78 would in a round band. The bands' mixing, which is left out, would make the polaron heavier. By direction and band, the masses run from about 0.89 to 14 or more, so one mass stands for them only roughly. The polaron's mass counts as no value, since at so strong a coupling it rises steeply with any error in α, and the carrier may trap itself.", "Holes, at M: the conductivity mass is 3.7, and α uses ⟨√m⟩² = 9.3, over 2 bands. Summed over the polar modes, α is 9.56, and with a mean phonon of 63 meV the length √(ħ/2mω) is 2.5 Å. The polaron is bound by 798 meV, and its mass is 520. The bands' mixing, which is left out, would make the polaron heavier. By direction and band, the masses run from about 2.2 to 120 or more, so one mass stands for them only roughly. The polaron's binding and mass are unsure, since so strongly coupled a carrier may well trap itself and hop, which a large polaron's model doesn't describe. None of these numbers for the holes counts as a value, since in some directions their band turns back short of the energy at which its mass is fitted, which can make the conductivity mass several times too light."]}, "run_times": {"this_property": ["r²SCAN DFPT Γ-point phonons, permittivity and Born charges with their ground state (48 atoms, 16 k-points, 128-point k-mesh for the field's response in a reduced basis): 15 min on 16 vCPUs (AMD EPYC).", "r²SCAN single point with band energies, 3 runs (48 atoms, 16 k-points): from 22 s (bands at 56 k-points) to 1.7 min (bands at 98 k-points) on 16 vCPUs, summing to 2.6 min.", "r²SCAN single point with band energies (48 atoms, 16 k-points, bands at 1 k-point): 19 s on 4 vCPUs (AMD EPYC).", "Together these used 4.7 vCPU-hours."]}}